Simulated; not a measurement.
{"material": "MgGa₂ on AlGaAs₂(001)", "family": "metallic compounds on III–V and II–VI semiconductors", "design": {"semiconductor": "AlGaAs2", "face": "(001)", "contact": "MgGa2"}, "name": "MgGa₂ on AlGaAs₂(001)", "semiconductor": "AlGaAs2", "semiconductor_face": "(001)", "contact": "MgGa2", "contact_structure": "relaxed from COD 1523559", "contact_space_group": "P6_3/mmc", "spin": "none, so any magnetic order is left out", "terminating_element": null, "segregated_element": null, "method": "Periodic cells of alternating semiconductor and contact, each with two interfaces and its own orientation of the contact, which takes the strain. The learned potential PET-MAD chose each cell's endings and arrangement. Our DFT code then relaxed all but the semiconductor's middle in r²SCAN (PAW, 480 eV). A barrier joins r²SCAN's Fermi level to the bulk's HSE06 band edges through the electrostatic potential in that middle, with spin–orbit coupling in the valence edge. It and the interface energy are means of the cell's two interfaces. The interface energy is against the bulk semiconductor and the strained contact, whose strain energy is the learned potential's, at the chemical potentials given, which are in the middle of any range that is left free, and against the pure element for any added atoms. That with no reservoir has each cell at the potentials that favour it least, of those that the two crystals allow with the difference between the two mixed elements held as given. A relaxation has settled once its forces are under 0.12 eV/Å and the next step promises under 0.03 eV, or once they are under 0.35 eV/Å and two steps have gained under 0.03 eV.", "check_against_measurements": {"summary": "This method failed its comparison with measurements on such contacts. Against 47 published barriers of cleanly laid contacts on III–V crystals, nearly all pure metals and two on an antimony-covered face, it was 0.30 eV off (root mean square), and 0.19 eV too low on average. The difference between two contacts on one crystal was 0.22 eV off, which is worse than the 0.17 eV of predicting none, though the difference between two semiconductors under one metal did beat that. These compounds, the ordered alloys and interface energies are unchecked. So these values are this method's, and aren't known to be a real contact's.", "properties": {}}, "notes": ["with one cell, the barrier is that of the arrangement found, and another search could give a different one", "arsenic's chemical potential is against its layers as r²SCAN relaxed them, which lie much further apart than in grey arsenic", "every interface is clean and at 0 K; the search lets the outer 3 to 4 Å of each crystal mix, which for a reactive metal can take up most or all of the contact, as that may be only 11 Å thick", "the search is short and can miss the lowest arrangement, and the barriers have no image lowering or band bending", "the k-mesh is shifted to leave out the zone's centre, so states at a band's very edge aren't sampled; a negative barrier means that the Fermi level lies in the band, and its size is rough", "VASP supplied the band edges' small steps from the k-mesh to the true extrema, and the spin–orbit shift", "the two mixed elements' chemical potentials differ as the energies of formation of AlAs and GaAs do, or as nearly as the contact allows", "AlGaAs₂ is an ordered crystal, which stands for the alloy with equal parts", "a parent compound's calculated gap is 0.2 to 0.4 eV too narrow, so this crystal's is probably narrower than the real alloy's"], "caution": "Some of these results are doubtful; see the notes after them.", "electron_barrier_eV": 0.7, "hole_barrier_eV": 1.04, "hse06_band_gap_eV": 1.74, "interface_energy_J_per_m2": 0.54, "interface_energy_with_no_reservoir_J_per_m2": 0.62, "values_are": "means over the cells", "cells_without_a_result": 0, "barrier_standard_error_eV": 0.14, "barrier_standard_error_is": "from the 0.14 eV by which such a contact's cells usually scatter", "chemical_potentials_against_the_elements_eV": {"Al": -0.46, "Ga": -0.11, "As": -0.78, "Mg": -0.22}, "cells": [{"contact_face": "(10-11)", "contact_strains_percent": [0.8, -5.0], "area_angstrom2": 96.7, "formula": "Al24As48Ga75Mg30", "electron_barrier_eV": 0.7, "hole_barrier_eV": 1.04, "interface_energy_J_per_m2": 0.54, "k_mesh": [4, 2, 1], "largest_force_eV_per_angstrom": 0.065, "relaxation_settled": true, "thickest_mixed_layer_angstrom": 0.0, "contact_atoms": 81, "contact_atoms_over_3.6_angstrom_from_the_semiconductors": 59, "structure_from_the_learned_potential": {"lattice_angstrom": [[-8.029, 0.0, 0.0], [-4.015, -12.044, 0.0], [3.687, 4.572, 38.297]], "species": ["Ga", "Ga", "Ga", "Ga", "Ga", "Ga", "Mg", "Mg", "Ga", "Ga", "Ga", "Ga", "Mg", "Mg", "Ga", "Ga", "Mg", "Mg", "Mg", "As", "As", "As", "As", "As", "As", "Al", "Al", "Al", "Al", "Al", "Al", "As", "As", "As", "As", "As", "As", "Ga", "Ga", "Ga", "Ga", "Ga", "Ga", "As", "As", "As", "As", "As", "As", "Al", "Al", "Al", "Al", "Al", "Al", "As", "As", "As", "As", "As", "As", "Ga", "Ga", "Ga", "Ga", "Ga", "Ga", "As", "As", "As", "As", "As", "As", "Al", "Al", "Al", "Al", "Al", "Al", "As", "As", "As", "As", "As", "As", "Ga", "Ga", "Ga", "Ga", "Ga", "Ga", "As", "As", "As", "As", "As", "As", "Al", "Al", "Al", "Al", "Al", "Al", "As", "As", "As", "As", "As", "As", "Ga", "Ga", "Ga", "Ga", "Ga", "Ga", "Mg", "Mg", "Ga", "Ga", "Mg", "Ga", "Ga", "Mg", "Mg", "Ga", "Ga", "Ga", "Ga", "Ga", "Mg", "Mg", "Ga", "Ga", "Mg", "Ga", "Ga", "Ga", "Ga", "Mg", "Mg", "Mg", "Ga", "Ga", "Ga", "Ga", "Ga", "Ga", "Mg", "Mg", "Mg", "Ga", "Ga", "Ga", "Ga", "Ga", "Ga", "Mg", "Mg", "Mg", "Ga", "Ga", "Ga", "Ga", "Ga", "Ga", "Mg", "Mg", "Mg", "Ga", "Ga", "Ga", "Ga", "Ga", "Ga", "Mg", "Mg", "Mg"], "cartesian_positions_angstrom": [[-8.351, -0.97, -15.866], [-6.643, -5.056, -15.781], [-5.345, -8.932, -15.445], [-11.633, -10.682, -14.906], [-6.527, -2.64, -15.004], [-4.666, -6.373, -14.991], [-5.33, -0.25, -14.806], [-10.518, -8.148, -14.477], [-8.757, -5.973, -14.565], [-2.561, -1.746, -14.587], [-7.627, -9.846, -14.291], [-2.709, -4.428, -14.098], [-7.919, -0.735, -13.07], [-7.955, -4.084, -12.882], [-8.124, -7.857, -12.866], [-7.549, -11.968, -12.836], [-4.365, -9.646, -12.438], [-4.434, -2.752, -12.784], [-4.268, -6.008, -12.258], [-10.261, -8.036, -11.552], [-5.796, -0.105, -11.559], [-2.126, -3.959, -11.441], [-6.119, -7.928, -11.395], [-6.004, -4.12, -11.268], [-5.71, -11.913, -11.295], [-10.015, -10.085, -10.066], [-2.055, -5.987, -9.988], [-5.93, -2.031, -9.944], [-1.957, -1.985, -9.941], [-6.071, -9.927, -9.854], [-6.091, -6.039, -9.78], [-3.979, -10.018, -8.57], [-7.968, -2.002, -8.554], [-8.092, -10.027, -8.529], [-3.956, -1.986, -8.514], [-4.015, -6.043, -8.498], [-8.129, -6.034, -8.498], [-12.04, -12.036, -7.121], [-8.034, -12.041, -7.082], [-8.03, -3.994, -7.095], [-3.993, -4.004, -7.092], [-3.986, -8.044, -7.083], [-8.061, -8.033, -7.073], [-10.04, -8.034, -5.645], [-1.998, -4.01, -5.666], [-6.021, -8.037, -5.687], [-6.013, -4.016, -5.683], [-10.045, -12.04, -5.676], [-6.012, -12.037, -5.684], [-10.037, -10.037, -4.256], [-2.007, -6.022, -4.256], [-6.022, -10.037, -4.256], [-6.022, -6.022, -4.256], [-6.022, -2.007, -4.256], [-2.007, -2.007, -4.256], [-8.029, -10.037, -2.844], [-8.029, -6.022, -2.844], [-4.015, -10.037, -2.844], [-4.015, -6.022, -2.844], [-4.015, -2.007, -2.844], [-8.029, -2.007, -2.844], [-8.029, -8.029, -1.422], [-8.029, -4.015, -1.422], [-4.015, -8.029, -1.422], [-4.015, -4.015, -1.422], [-8.029, -12.044, -1.422], [0.0, 0.0, -1.422], [-10.037, -8.029, 0.0], [-2.007, -4.015, 0.0], [-6.022, -8.029, 0.0], [-6.022, -4.015, 0.0], [-10.037, -12.044, 0.0], [-6.022, -12.044, 0.0], [-10.037, -10.037, 1.411], [-2.007, -6.022, 1.411], [-6.022, -10.037, 1.411], [-6.022, -6.022, 1.411], [-6.022, -2.007, 1.411], [-2.007, -2.007, 1.411], [-8.029, -10.037, 2.822], [-8.029, -6.022, 2.822], [-4.015, -10.037, 2.822], [-4.015, -6.022, 2.822], [-4.015, -2.007, 2.822], [-8.029, -2.007, 2.822], [-8.029, -8.029, 4.245], [-8.029, -4.015, 4.245], [-4.015, -8.029, 4.245], [-4.015, -4.015, 4.245], [-8.029, -12.044, 4.245], [0.0, 0.0, 4.245], [-10.03, -8.072, 5.665], [-1.984, -4.053, 5.677], [-6.025, -8.0, 5.7], [-6.033, -4.027, 5.688], [-10.045, -12.024, 5.683], [-6.024, -12.031, 5.685], [-6.061, -1.998, 7.039], [-6.089, -10.01, 7.081], [-1.953, -2.025, 7.04], [-10.136, -10.038, 7.113], [-9.942, -6.09, 7.067], [-5.988, -6.001, 7.145], [-4.02, -2.069, 8.419], [-3.904, -6.076, 8.465], [-8.108, -10.022, 8.562], [-4.139, -9.982, 8.633], [-7.991, -6.031, 8.605], [-8.012, -1.914, 8.58], [-3.164, -4.101, 9.68], [-3.473, -0.079, 9.793], [-8.667, -3.952, 9.836], [-4.929, -12.028, 9.949], [-8.021, -8.043, 10.123], [-4.063, -7.894, 10.123], [-10.303, -10.79, 10.5], [-5.674, -2.632, 10.638], [-10.117, -8.351, 11.71], [-5.961, -7.563, 11.732], [-2.265, -1.995, 11.722], [-4.682, -0.429, 12.067], [-3.86, -4.416, 11.988], [-8.528, -6.14, 12.268], [-7.43, -9.907, 12.331], [-7.843, -3.518, 12.22], [-4.66, -11.723, 12.464], [-6.929, -1.326, 13.201], [-5.975, -5.22, 13.036], [-4.596, -9.294, 13.151], [-3.523, -6.681, 13.513], [-10.245, -10.676, 13.65], [-1.979, -4.051, 13.652], [-2.864, -0.182, 13.864], [-4.612, -2.65, 13.906], [-8.992, -8.212, 14.027], [-2.353, -2.232, 15.437], [-7.827, -10.202, 15.229], [-9.39, -6.043, 15.235], [-7.682, -3.642, 15.066], [-4.74, -11.749, 15.51], [-6.363, -7.654, 14.831], [-6.407, -1.284, 15.856], [-3.942, -9.124, 15.743], [-5.389, -5.157, 15.637], [-4.585, -2.932, 16.674], [-10.097, -10.872, 16.527], [-3.563, -6.745, 16.474], [-2.278, -4.389, 17.289], [-3.713, -0.276, 17.043], [-9.205, -8.282, 16.972], [-0.585, -1.897, 17.24], [-6.15, -9.726, 17.102], [-7.557, -5.79, 16.976], [-8.045, -3.941, 18.729], [-5.425, -11.855, 18.562], [-6.956, -7.773, 18.534], [-5.31, -5.316, 18.477], [-6.359, -1.382, 18.754], [-3.871, -9.355, 18.675], [-4.02, -2.915, 19.21], [-9.5, -10.832, 19.113], [-2.983, -6.738, 19.079], [-2.192, -4.527, 20.124], [-3.623, -0.487, 19.894], [-9.192, -8.41, 19.823], [-7.934, -6.049, 20.616], [-1.264, -1.939, 20.471], [-6.832, -9.944, 20.378], [-6.235, -3.58, 20.457], [-3.671, -11.526, 20.441], [-5.192, -7.442, 20.389], [-5.67, -5.479, 22.055], [-6.893, -1.557, 21.819], [-4.533, -9.6, 21.821], [-2.864, -6.83, 21.926], [-3.956, -3.14, 22.026], [-9.368, -11.134, 22.018]]}, "structure_relaxed_in_r2scan": {"lattice_angstrom": [[-8.029, 0.0, 0.0], [-4.015, -12.044, 0.0], [3.69, 4.547, 38.279]], "species": ["Ga", "Ga", "Ga", "Ga", "Ga", "Ga", "Mg", "Mg", "Ga", "Ga", "Ga", "Ga", "Mg", "Mg", "Ga", "Ga", "Mg", "Mg", "Mg", "As", "As", "As", "As", "As", "As", "Al", "Al", "Al", "Al", "Al", "Al", "As", "As", "As", "As", "As", "As", "Ga", "Ga", "Ga", "Ga", "Ga", "Ga", "As", "As", "As", "As", "As", "As", "Al", "Al", "Al", "Al", "Al", "Al", "As", "As", "As", "As", "As", "As", "Ga", "Ga", "Ga", "Ga", "Ga", "Ga", "As", "As", "As", "As", "As", "As", "Al", "Al", "Al", "Al", "Al", "Al", "As", "As", "As", "As", "As", "As", "Ga", "Ga", "Ga", "Ga", "Ga", "Ga", "As", "As", "As", "As", "As", "As", "Al", "Al", "Al", "Al", "Al", "Al", "As", "As", "As", "As", "As", "As", "Ga", "Ga", "Ga", "Ga", "Ga", "Ga", "Mg", "Mg", "Ga", "Ga", "Mg", "Ga", "Ga", "Mg", "Mg", "Ga", "Ga", "Ga", "Ga", "Ga", "Mg", "Mg", "Ga", "Ga", "Mg", "Ga", "Ga", "Ga", "Ga", "Mg", "Mg", "Mg", "Ga", "Ga", "Ga", "Ga", "Ga", "Ga", "Mg", "Mg", "Mg", "Ga", "Ga", "Ga", "Ga", "Ga", "Ga", "Mg", "Mg", "Mg", "Ga", "Ga", "Ga", "Ga", "Ga", "Ga", "Mg", "Mg", "Mg", "Ga", "Ga", "Ga", "Ga", "Ga", "Ga", "Mg", "Mg", "Mg"], "cartesian_positions_angstrom": [[-8.359, -1.003, -15.791], [-6.654, -5.082, -15.74], [-5.386, -8.976, -15.484], [-11.637, -10.678, -14.943], [-6.476, -2.643, -15.042], [-4.679, -6.415, -15.016], [-5.322, -0.243, -14.844], [-10.513, -8.147, -14.522], [-8.761, -5.974, -14.59], [-2.568, -1.767, -14.614], [-7.641, -9.833, -14.341], [-2.734, -4.456, -14.123], [-7.864, -0.674, -13.038], [-7.987, -4.084, -12.895], [-8.148, -7.863, -12.867], [-7.545, -11.972, -12.843], [-4.417, -9.58, -12.538], [-4.48, -2.78, -12.855], [-4.309, -6.031, -12.311], [-10.28, -8.04, -11.528], [-5.771, -0.1, -11.515], [-2.137, -3.949, -11.412], [-6.136, -7.936, -11.372], [-6.022, -4.112, -11.268], [-5.7, -11.92, -11.295], [-10.017, -10.082, -10.068], [-2.057, -5.98, -10.004], [-5.928, -2.033, -9.942], [-1.964, -1.986, -9.944], [-6.05, -9.938, -9.859], [-6.081, -6.033, -9.786], [-3.971, -10.024, -8.545], [-7.974, -1.998, -8.545], [-8.085, -10.034, -8.527], [-3.956, -1.988, -8.496], [-4.008, -6.034, -8.483], [-8.129, -6.033, -8.495], [-12.04, -12.04, -7.118], [-8.037, -12.04, -7.086], [-8.031, -3.994, -7.105], [-3.992, -4.003, -7.091], [-3.986, -8.043, -7.086], [-8.055, -8.039, -7.085], [-10.036, -8.033, -5.645], [-1.996, -4.011, -5.662], [-6.021, -8.035, -5.684], [-6.017, -4.016, -5.68], [-10.045, -12.04, -5.669], [-6.016, -12.037, -5.678], [-10.037, -10.037, -4.256], [-2.007, -6.022, -4.256], [-6.022, -10.037, -4.256], [-6.022, -6.022, -4.256], [-6.022, -2.007, -4.256], [-2.007, -2.007, -4.256], [-8.029, -10.037, -2.844], [-8.029, -6.022, -2.844], [-4.015, -10.037, -2.844], [-4.015, -6.022, -2.844], [-4.015, -2.007, -2.844], [-8.029, -2.007, -2.844], [-8.029, -8.029, -1.422], [-8.029, -4.015, -1.422], [-4.015, -8.029, -1.422], [-4.015, -4.015, -1.422], [-8.029, -12.044, -1.422], [0.0, 0.0, -1.422], [-10.037, -8.029, 0.0], [-2.007, -4.015, 0.0], [-6.022, -8.029, 0.0], [-6.022, -4.015, 0.0], [-10.037, -12.044, 0.0], [-6.022, -12.044, 0.0], [-10.037, -10.037, 1.411], [-2.007, -6.022, 1.411], [-6.022, -10.037, 1.411], [-6.022, -6.022, 1.411], [-6.022, -2.007, 1.411], [-2.007, -2.007, 1.411], [-8.029, -10.037, 2.822], [-8.029, -6.022, 2.822], [-4.015, -10.037, 2.822], [-4.015, -6.022, 2.822], [-4.015, -2.007, 2.822], [-8.029, -2.007, 2.822], [-8.029, -8.029, 4.245], [-8.029, -4.015, 4.245], [-4.015, -8.029, 4.245], [-4.015, -4.015, 4.245], [-8.029, -12.044, 4.245], [0.0, 0.0, 4.245], [-10.034, -8.076, 5.659], [-1.986, -4.053, 5.659], [-6.029, -7.999, 5.682], [-6.038, -4.03, 5.676], [-10.045, -12.028, 5.674], [-6.023, -12.026, 5.666], [-6.059, -2.002, 7.046], [-6.077, -10.01, 7.085], [-1.95, -2.022, 7.026], [-10.133, -10.049, 7.134], [-9.954, -6.087, 7.071], [-6.01, -6.005, 7.158], [-4.006, -2.082, 8.395], [-3.922, -6.061, 8.441], [-8.085, -10.036, 8.55], [-4.137, -9.96, 8.635], [-8.017, -6.048, 8.607], [-8.022, -1.9, 8.553], [-3.165, -4.098, 9.692], [-3.518, -0.108, 9.818], [-8.642, -3.926, 9.859], [-4.926, -12.027, 9.978], [-8.044, -8.076, 10.159], [-4.066, -7.847, 10.162], [-10.336, -10.775, 10.566], [-5.616, -2.668, 10.721], [-10.142, -8.348, 11.758], [-5.996, -7.539, 11.746], [-2.251, -1.972, 11.82], [-4.69, -0.387, 12.088], [-3.804, -4.395, 12.024], [-8.561, -6.127, 12.251], [-7.424, -9.856, 12.344], [-7.813, -3.521, 12.263], [-4.738, -11.658, 12.511], [-6.985, -1.268, 13.138], [-5.955, -5.195, 12.998], [-4.498, -9.209, 13.054], [-3.496, -6.655, 13.524], [-10.226, -10.662, 13.681], [-1.945, -4.075, 13.676], [-2.905, -0.123, 13.883], [-4.651, -2.633, 13.877], [-8.91, -8.174, 14.029], [-2.365, -2.231, 15.406], [-7.806, -10.16, 15.274], [-9.388, -6.058, 15.271], [-7.673, -3.651, 15.11], [-4.752, -11.755, 15.504], [-6.301, -7.694, 14.792], [-6.414, -1.274, 15.854], [-3.937, -9.171, 15.755], [-5.391, -5.209, 15.645], [-4.612, -2.939, 16.622], [-10.087, -10.864, 16.52], [-3.558, -6.776, 16.463], [-2.302, -4.403, 17.258], [-3.717, -0.302, 17.014], [-9.203, -8.282, 16.977], [-0.598, -1.903, 17.196], [-6.114, -9.759, 17.099], [-7.547, -5.818, 16.987], [-8.045, -3.926, 18.698], [-5.448, -11.856, 18.555], [-6.927, -7.804, 18.543], [-5.294, -5.324, 18.474], [-6.369, -1.378, 18.727], [-3.845, -9.346, 18.64], [-4.033, -2.906, 19.182], [-9.507, -10.846, 19.098], [-2.95, -6.756, 19.102], [-2.206, -4.496, 20.082], [-3.626, -0.477, 19.875], [-9.167, -8.444, 19.82], [-7.965, -6.058, 20.554], [-1.269, -1.926, 20.431], [-6.817, -9.956, 20.34], [-6.252, -3.564, 20.431], [-3.666, -11.531, 20.391], [-5.153, -7.456, 20.369], [-5.685, -5.481, 21.996], [-6.923, -1.542, 21.813], [-4.53, -9.607, 21.775], [-2.854, -6.887, 21.918], [-3.963, -3.134, 21.984], [-9.342, -11.153, 21.978]]}}], "notes_on_the_results": {"notes": ["the search could add or remove atoms at the chemical potentials given, as if from a reservoir, and the interface energy includes what that gained; had the two crystals been their only source, with pure elements left over or the alloy's proportions shifted, the same cells would give 0.62 J/m², or less if those elements reacted in turn", "along (001) this ordered alloy is a stack of pure planes, and the search tried only three of each face's four endings, so which parent compound's layer meets the contact, and a surplus of up to a plane, may come from that limit or from only a slight preference"]}, "run_times": ["structure search with the learned potential PET-MAD (177 atoms): 659 s on 16 vCPUs (AMD EPYC).", "r²SCAN relaxation in our DFT code (177 atoms): 295 s on 16 vCPUs (Intel Xeon).", "r²SCAN single point in our DFT code (177 atoms): 796 s on 16 vCPUs (AMD EPYC)."]}